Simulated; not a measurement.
{"material": "amorphous As₂₈Se₅₇Te₁₅", "family": "infrared chalcogenide glasses", "design": {"base": "Se", "second": "Te", "second_percent": 15, "third": "As", "third_percent": 28, "fourth": null, "fourth_percent": 0}, "nominal_atomic_percent": {"As": 28.0, "Se": 57.0, "Te": 15.0}, "method": "One cell of this glass, which learned potentials quenched from the melt and DFT then relaxed. One cell's values scatter about the glass's. The melts were cooled under a load, which was chosen to bring six trial glasses near their measured densities. So fast a quench leaves more disorder than a real glass has, and the composition may really crystallise or unmix. VASP then calculated the cells in r²SCAN+rVV10 at one k-point, without spin. A cell counts as relaxed if no force is over 0.15 eV/Å. A learned potential proposes how the ions follow a strain or a field, and directions in which it slides are pinned. That can leave one cell's modulus a fifth too high. The moduli are Voigt's averages, an upper bound. Neighbours are counted within 0.4 Å of the sum of their covalent radii but not across four-membered rings, and their means are over the atoms. The mean bond length averages each kind of bond's median. The formation energy is from the elements' crystals and molecules, whose runs had their own cutoff and k-meshes, with no correction. The electrons' responses are plain r²SCAN's. The spectrum is of independent electrons on a finer mesh, with the empty bands raised by HSE06's shift. Tauc's line is fitted where α is 100,000 to 400,000 per cm. The index is at 1550 nm, from that spectrum alone. The index leaves out the defects' absorption, below the Tauc gap or under 0.25 eV in r²SCAN. A nearly gapless cell's index can be a fifth from the others'.", "check_against_measurements": {"summary": "Against measurements on chalcogenide films and glasses, this method's mean error, and its root-mean-square error in a change, were: density 3% low and 4% (32 cases, and 1 with no value); Young's modulus 14% low and 20% (32 cases); index 7% high and 11% (18 cases); dielectric constant κ 4% high and 24% (8 cases, and 2 with no value); Tauc gap 22% low and 29% (27 cases). Over amorphous materials of all sorts, they were 1% high and 2% for 50 bond lengths, and 1% high and 13% for 53 coordination numbers. Between like materials the Tauc gap did no better than predicting no change. There were too few cases to judge dielectric constant κ. No formation energy or thermal conductivity was compared.", "properties": {"density": {"bar": "met", "least_change_taken_as_resolved": "10%"}, "Young's modulus": {"bar": "missed, with an error in a change of 20%, against a bar of 13% and 44% for predicting no change", "least_change_taken_as_resolved": "22%"}, "refractive index": {"bar": "missed, with an error in a change of 11%, against a bar of 3.5% and 22% for predicting no change", "least_change_taken_as_resolved": "13%"}, "mean bond length": {"bar": "missed, with an error in a change of 2.7% among films, against a bar of 2% and 22% for predicting no change", "least_change_taken_as_resolved": "4%"}, "mean coordination number": {"bar": "missed, with an error in a change of 13% (15% among films), against a bar of 10% and 69% for predicting no change", "least_change_taken_as_resolved": "17%"}}, "failed": {"Tauc gap, between like materials": "an error in a change of 29%, against a bar of 9% and 24% for predicting no change"}}, "atoms_in_the_cell": {"As": 28, "Se": 57, "Te": 15}, "density_g_per_cm3": 4.6, "youngs_modulus_gpa": 15.381, "mean_coordination": 2.32, "mean_bond_length_angstrom": 2.47, "formation_energy_ev_per_atom": 0.008, "bulk_modulus_gpa": 12.737, "shear_modulus_gpa": 5.922, "failures": [], "structure_from_the_learned_potential": {"cubic_cell_side_angstrom": 14.461, "positions_angstrom": {"As": [[14.136, 10.254, 11.256], [0.712, 9.481, 3.366], [6.281, 13.845, 11.403], [4.814, 7.546, 12.709], [2.478, 4.699, 7.193], [0.148, 5.319, 13.497], [2.598, 0.669, 6.823], [10.572, 11.743, 3.38], [1.354, 4.458, 10.308], [6.423, 11.474, 8.643], [11.525, 11.52, 14.252], [13.54, 5.694, 5.699], [14.049, 1.767, 0.34], [11.442, 4.055, 14.138], [7.792, 10.537, 5.114], [5.553, 8.092, 7.027], [6.874, 1.557, 14.339], [2.374, 12.036, 4.85], [6.262, 4.966, 5.612], [3.659, 2.025, 14.186], [13.766, 9.217, 0.444], [4.621, 8.33, 1.725], [2.553, 13.145, 13.607], [0.175, 7.538, 9.668], [10.019, 0.439, 9.619], [7.831, 5.537, 10.525], [5.716, 10.938, 13.553], [10.513, 5.124, 6.827]], "Se": [[12.889, 4.267, 12.159], [5.5, 5.865, 11.111], [11.362, 12.866, 12.266], [3.344, 13.09, 7.941], [2.347, 6.543, 9.486], [12.868, 9.515, 2.689], [2.588, 0.733, 12.398], [8.741, 3.662, 7.628], [11.925, 13.006, 4.961], [6.918, 9.274, 2.065], [9.42, 6.888, 5.541], [8.878, 5.973, 12.646], [0.045, 4.013, 1.044], [11.605, 9.729, 7.196], [11.625, 1.728, 0.08], [5.334, 5.773, 7.708], [9.608, 10.3, 13.523], [5.484, 2.793, 12.788], [0.044, 4.289, 7.428], [2.898, 3.056, 9.184], [8.207, 5.793, 1.844], [9.303, 3.685, 13.084], [6.61, 1.233, 9.746], [12.318, 14.182, 9.194], [8.02, 14.362, 12.95], [0.68, 9.823, 9.089], [13.427, 1.568, 8.069], [8.427, 12.635, 4.087], [6.841, 11.423, 1.155], [3.286, 8.813, 6.932], [5.109, 2.798, 5.71], [0.601, 8.193, 12.065], [1.2, 11.805, 2.742], [0.19, 0.384, 6.444], [2.975, 14.347, 4.572], [8.409, 10.775, 7.456], [10.954, 6.377, 8.799], [5.031, 0.322, 0.836], [5.626, 11.358, 5.662], [10.73, 13.15, 1.434], [7.743, 12.126, 10.561], [12.153, 7.552, 14.185], [2.256, 4.49, 12.576], [0.209, 12.943, 14.188], [2.894, 3.361, 5.129], [9.465, 14.254, 7.406], [1.24, 8.089, 1.43], [5.067, 6.391, 0.353], [4.285, 11.134, 3.722], [0.051, 7.774, 6.414], [4.978, 6.252, 4.098], [0.499, 5.164, 3.926], [11.265, 10.778, 9.311], [8.769, 1.946, 2.198], [11.95, 9.197, 10.861], [3.774, 9.954, 0.084], [6.801, 8.929, 12.738]], "Te": [[13.684, 13.997, 12.006], [14.17, 0.942, 2.84], [2.356, 7.019, 5.248], [12.472, 2.851, 3.842], [13.323, 11.151, 5.992], [10.38, 3.082, 9.499], [6.898, 0.073, 7.547], [10.123, 1.507, 4.349], [6.983, 3.704, 2.714], [10.295, 6.049, 3.274], [2.671, 11.567, 11.477], [10.041, 8.511, 0.856], [8.58, 7.716, 9.202], [5.781, 8.95, 9.521], [1.37, 13.198, 9.678]]}}, "structure_relaxed_by_dft": {"cubic_cell_side_angstrom": 14.539, "positions_angstrom": {"As": [[14.165, 10.456, 11.218], [0.39, 9.546, 3.141], [6.393, 13.935, 11.338], [4.814, 7.508, 12.838], [2.367, 4.812, 7.132], [0.305, 5.382, 13.413], [2.52, 0.472, 6.86], [10.436, 11.964, 3.358], [1.351, 4.564, 10.276], [6.437, 11.438, 8.697], [11.539, 11.825, 14.334], [13.655, 5.959, 5.707], [14.342, 2.008, 0.504], [11.633, 4.134, 14.198], [7.772, 10.717, 5.086], [5.72, 8.057, 7.213], [7.098, 1.395, 14.439], [2.306, 11.96, 4.851], [6.26, 4.9, 5.752], [3.83, 1.959, 14.413], [13.615, 9.278, 0.065], [4.424, 8.206, 1.733], [2.596, 13.213, 13.815], [0.174, 7.729, 9.609], [10.101, 0.434, 9.606], [7.873, 5.452, 10.732], [5.838, 10.865, 13.791], [10.525, 5.126, 6.851]], "Se": [[13.067, 4.258, 12.193], [5.525, 5.846, 11.212], [11.528, 13.179, 12.339], [3.303, 13.023, 7.97], [2.357, 6.678, 9.482], [12.679, 9.747, 2.328], [2.696, 0.733, 12.618], [8.782, 3.658, 7.739], [12.03, 13.031, 4.846], [6.733, 8.959, 2.19], [9.363, 6.916, 5.662], [8.778, 5.829, 12.93], [0.159, 4.341, 1.024], [11.504, 9.71, 7.006], [11.917, 1.857, 0.31], [5.356, 5.733, 7.847], [9.682, 10.586, 13.422], [5.667, 2.758, 13.044], [14.503, 4.424, 7.375], [2.888, 3.262, 8.962], [8.193, 5.75, 1.965], [9.496, 3.593, 13.226], [6.766, 1.167, 9.612], [12.469, 14.342, 9.395], [8.172, 14.448, 12.862], [0.752, 10.025, 9.112], [13.465, 1.479, 7.994], [8.354, 12.913, 4.235], [6.869, 11.153, 1.41], [3.407, 8.763, 7.247], [5.035, 2.754, 5.975], [0.449, 8.379, 12.095], [1.084, 11.865, 2.759], [0.095, 0.158, 6.444], [3.048, 14.24, 4.64], [8.382, 10.719, 7.429], [11.028, 6.344, 8.845], [5.192, 0.188, 0.837], [5.518, 11.173, 5.734], [10.573, 13.401, 1.424], [7.795, 12.149, 10.558], [11.988, 7.573, 14.009], [2.332, 4.366, 12.482], [0.227, 13.092, 14.357], [2.904, 3.379, 5.193], [9.694, 14.294, 7.365], [0.985, 8.254, 1.157], [4.957, 6.272, 0.36], [4.207, 10.959, 3.769], [0.164, 7.977, 6.583], [4.935, 6.257, 4.318], [0.719, 5.448, 4.058], [11.247, 10.811, 9.101], [8.924, 1.838, 2.32], [12.059, 9.315, 10.684], [3.789, 9.912, 0.109], [6.846, 8.833, 12.955]], "Te": [[13.884, 14.252, 12.189], [14.452, 1.293, 3.04], [2.449, 7.343, 5.277], [12.598, 3.045, 4.027], [13.269, 10.953, 5.67], [10.523, 3.074, 9.509], [7.095, 14.461, 7.453], [10.313, 1.605, 4.48], [7.121, 3.567, 2.774], [10.251, 6.201, 3.379], [2.711, 11.697, 11.653], [10.01, 8.702, 0.573], [8.712, 7.611, 9.38], [5.907, 8.965, 9.689], [1.413, 13.325, 9.846]]}}, "run_times": ["melt and quench on a learned NEP in LAMMPS, and an anneal on PET-MAD-S 1.6, 6 runs (100 atoms): 1,005 to 1,396 s each on 4 vCPUs (AMD EPYC).", "r²SCAN+rVV10 relaxation in VASP, 6 runs (100 atoms): 525 to 1,674 s each on 16 vCPUs (AMD EPYC, Intel Xeon).", "r²SCAN response to a field in VASP, with no result, 2 runs: 107 to 159 s each on 16 vCPUs (AMD EPYC).", "r²SCAN+rVV10 elastic constants in VASP, 6 runs (100 atoms): 925 to 1,337 s each on 16 vCPUs (AMD EPYC).", "HSE06 levels in VASP, 4 runs (100 atoms): 219 to 444 s each on 16 vCPUs (AMD EPYC).", "r²SCAN optical spectrum in VASP, 4 runs (100 atoms): 406 to 1,677 s each on 16 vCPUs (AMD EPYC, Intel Xeon).", "r²SCAN response to a field in VASP, 2 runs (100 atoms): 2,557 to 4,727 s each on 16 vCPUs (AMD EPYC).", "r²SCAN+rVV10 force constants in VASP, 2 runs (100 atoms): 481 to 749 s each on 16 vCPUs (AMD EPYC, Intel Xeon)."]}